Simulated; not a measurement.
{"formula": "W3MoSe8", "space_group": "P-6m2", "property": "infrared spectrum", "method": {"name": "r²SCAN+rVV10, from the harmonic vibrations at Γ and the Born charges, with the response to a field in r²SCAN", "program": "dft", "known_error": "In our tests of r²SCAN on 200 measured infrared and Raman lines of 41 crystals, half of the frequencies were within 1.6% and nine in ten within 7%, soft ones worst, but no intensity was compared with a measurement."}, "notes": ["By symmetry, the optical modes are 5A1′ + 5E″, seen in Raman spectra alone; 6A2″, seen in infrared spectra alone; and 6E′, seen in both Raman and infrared spectra.", "Only a few kinds of bond are examined in naming a mode's motion, so it may also stretch others.", "The lines are at their harmonic, transverse frequencies. Stability away from Γ wasn't calculated. Intensities are areas, averaged over directions and for a mole of the formula as it's written. A relative one has the largest as 100, and is null where symmetry forbids the line. Brackets give the direction of the field that is absorbed. Only the main shares of the kinetic energy are given.", "The values leave out spin–orbit coupling."], "caution": "Some of these results are doubtful; see the notes after them.", "values": {"infrared_active_lines": 12, "strongest_line_cm-1": 287, "its_intensity_km_per_mol": 85.7, "total_intensity_km_per_mol": 186, "highest_polar_longitudinal_frequency_cm-1": 355, "lines": [{"frequency_cm-1": 15, "symmetry": "E″", "relative_intensity": null, "raman_active": true, "kinetic_energy": "W 54%, Se 46%"}, {"frequency_cm-1": 16, "symmetry": "E′ (⊥ c)", "relative_intensity": 0, "raman_active": true, "kinetic_energy": "Se 53%, W 32%, Mo 15%"}, {"frequency_cm-1": 23, "symmetry": "E′ (⊥ c)", "relative_intensity": 0, "raman_active": true, "kinetic_energy": "Se 52%, W 33%, Mo 15%"}, {"frequency_cm-1": 26, "symmetry": "A1′", "relative_intensity": null, "raman_active": true, "kinetic_energy": "W 54%, Se 46%"}, {"frequency_cm-1": 28, "symmetry": "A2″ (∥ c)", "relative_intensity": 0, "raman_active": false, "kinetic_energy": "Se 52%, W 33%, Mo 15%"}, {"frequency_cm-1": 39, "symmetry": "A2″ (∥ c)", "relative_intensity": 0, "raman_active": false, "kinetic_energy": "Se 52%, W 33%, Mo 16%"}, {"frequency_cm-1": 169, "symmetry": "E″", "relative_intensity": null, "raman_active": true, "kinetic_energy": "Se 100%"}, {"frequency_cm-1": 175, "symmetry": "E″", "relative_intensity": null, "raman_active": true, "kinetic_energy": "Se 100%"}, {"frequency_cm-1": 175, "symmetry": "E′ (⊥ c)", "relative_intensity": 0, "raman_active": true, "kinetic_energy": "Se 100%"}, {"frequency_cm-1": 176, "symmetry": "E″", "relative_intensity": null, "raman_active": true, "kinetic_energy": "Se 100%"}, {"frequency_cm-1": 245, "symmetry": "A1′", "relative_intensity": null, "raman_active": true, "kinetic_energy": "Se 100%", "motion": "stretches Mo–Se"}, {"frequency_cm-1": 248, "symmetry": "E′ (⊥ c)", "relative_intensity": 39, "raman_active": true, "kinetic_energy": "Se 54%, W 46%", "motion": "stretches W–Se"}, {"frequency_cm-1": 248, "symmetry": "E″", "relative_intensity": null, "raman_active": true, "kinetic_energy": "Se 54%, W 46%", "motion": "stretches W–Se"}, {"frequency_cm-1": 248, "symmetry": "E′ (⊥ c)", "relative_intensity": 54, "raman_active": true, "kinetic_energy": "Se 54%, W 46%", "motion": "stretches W–Se"}, {"frequency_cm-1": 251, "symmetry": "A1′", "relative_intensity": null, "raman_active": true, "kinetic_energy": "Se 100%", "motion": "stretches W–Se"}, {"frequency_cm-1": 253, "symmetry": "A2″ (∥ c)", "relative_intensity": 0, "raman_active": false, "kinetic_energy": "Se 100%", "motion": "stretches W–Se"}, {"frequency_cm-1": 254, "symmetry": "A1′", "relative_intensity": null, "raman_active": true, "kinetic_energy": "Se 100%", "motion": "stretches W–Se"}, {"frequency_cm-1": 287, "symmetry": "E′ (⊥ c)", "relative_intensity": 100, "raman_active": true, "kinetic_energy": "Mo 62%, Se 38%", "motion": "stretches Mo–Se"}, {"frequency_cm-1": 308, "symmetry": "A2″ (∥ c)", "relative_intensity": 15, "raman_active": false, "kinetic_energy": "Se 54%, W 46%", "motion": "stretches W–Se"}, {"frequency_cm-1": 309, "symmetry": "A1′", "relative_intensity": null, "raman_active": true, "kinetic_energy": "Se 54%, W 46%", "motion": "stretches W–Se"}, {"frequency_cm-1": 310, "symmetry": "A2″ (∥ c)", "relative_intensity": 0, "raman_active": false, "kinetic_energy": "Se 55%, W 45%", "motion": "stretches W–Se"}, {"frequency_cm-1": 355, "symmetry": "A2″ (∥ c)", "relative_intensity": 10, "raman_active": false, "kinetic_energy": "Mo 62%, Se 38%", "motion": "stretches Mo–Se"}]}, "structure": {"cell": {"a": 3.301, "c": 26.271}, "sites": [["W", "1a", 0, 0, 0], ["W", "2h", "1/3", "2/3", 0.2502], ["Mo", "1b", 0, 0, 0.5], ["Se", "2g", 0, 0, 0.1869], ["Se", "2g", 0, 0, 0.3136], ["Se", "2h", "1/3", "2/3", 0.0634], ["Se", "2h", "1/3", "2/3", 0.4369]], "relaxed_in": "r²SCAN+rVV10", "starting_structure": "an ordered model of a disordered alloy, made by putting other elements into a structure from the Materials Project or the Crystallography Open Database and relaxing it with the learned potential PET-OMat"}, "ground_state": {"method": "r²SCAN+rVV10", "program": "dft", "energy_above_hull_meV_per_atom": 1, "magnetic_order": "none"}, "notes_on_the_results": {"notes": ["The Born charges, as means over directions and each element's atoms, are −0.92 for W, −1.32 for Mo and 0.51 for Se. A line's dipole needn't follow from the mean Born charges, since their principal values run from −1.62 to −0.71 for Mo and from 0.29 to 0.81 for Se.", "The lowest vibration at Γ, at 15 cm⁻¹, is too near zero to tell whether the crystal would distort.", "The remaining notes are on the crystal's structure and ground state.", "At its size, the gap in r²SCAN+rVV10 is typically 20 to 40% too narrow, by our tests, and can be under half the real one."]}, "run_times": {"this_property": ["r²SCAN+rVV10 finite-difference Γ-point phonons with their ground state (12 atoms, 200 k-points): 2.8 min on 16 vCPUs (AMD EPYC).", "r²SCAN DFPT permittivity and Born charges with their ground state (12 atoms, 200 k-points, further k-points of its own for the field's response): 48 s on 16 vCPUs (AMD EPYC).", "Together these used 57 vCPU-minutes."]}}